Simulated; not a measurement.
{"formula": "RbCaScCl6", "space_group": "P-31c", "property": "band gap", "method": {"name": "HSE06, without phonons or spin–orbit coupling, but for the values that name the coupling", "program": "dft"}, "notes": ["Coordinates of k are in the reciprocal axes of the conventional cell."], "structure": {"cell": {"a": 6.852, "c": 13.732}, "sites": [["Rb", "2b", 0, 0, 0], ["Ca", "2c", "1/3", "2/3", 0.25], ["Sc", "2d", "2/3", "1/3", 0.25], ["Cl", "12i", 0.0246, 0.3851, 0.6439]], "relaxed_in": "r²SCAN+rVV10", "starting_structure": "a calculated one from the Alexandria database"}, "values": {"band_gap_eV": 5.91, "gap_type": "direct", "valence_top_at": "M", "conduction_bottom_at": "M", "least_direct_gap_eV": 5.91, "band_gap_with_spin_orbit_eV": 5.9}, "ground_state": {"method": "r²SCAN+rVV10", "program": "dft", "energy_above_hull_meV_per_atom": 22, "band_gap_eV": 4.73, "magnetic_order": "none"}, "notes_on_the_results": {"notes": ["The valence bands are as high at a point near k = (0.37, 0, 0), to within 0.01 eV.", "The gap with spin–orbit coupling is HSE06's, less the 0.01 eV that the coupling takes from the gap in r²SCAN on this structure."], "on_the_method": {"known_error": "In our tests on ten ionic halides to which it gave 4 to 6 eV, HSE06 was 1.1 to 2.6 eV narrower than the measured band gap."}}, "run_times": {"this_property": ["HSE06 single point with band energies (18 atoms, 12 k-points, bands at 5 k-points): 1.7 min on 16 vCPUs (Intel Xeon).", "r²SCAN single point, 2 runs (18 atoms): 14 s (75 k-points) and 26 s (32 k-points) on 4 vCPUs.", "r²SCAN single point with band energies, 2 runs (18 atoms, 32 k-points): 9 s (bands at 30 k-points) and 21 s (bands at 19 k-points) on 16 vCPUs.", "r²SCAN single point with band energies (18 atoms, 32 k-points, bands at 12 k-points): 13 s on 4 vCPUs (AMD EPYC).", "r²SCAN+SOC single point with band energies (18 atoms, 32 k-points, with a search for the band edges over many further k-points): 10 s on 16 vCPUs (AMD EPYC).", "Together these used 41 vCPU-minutes.", "Of these, the runs added for a study of the band edges with spin–orbit coupling (methods run: r²SCAN, r²SCAN+SOC) used 14 vCPU-minutes.", "A calculation may also rest on runs that weren't added for it."]}}